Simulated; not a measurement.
{"formula": "SmMg2Cu9", "space_group": "P6_3/mmc", "property": "plasma frequency and Fermi velocity", "method": {"name": "r²SCAN", "program": "Our DFT code and BoltzTraP2 26.3.1", "known_error": "In our tests on 28 metals, its plasma frequencies missed the measured ones by 13% in the median and were mostly too high, most of all in the magnets Fe and FeSn, at 1.7 and 2.6 times the measured."}, "notes": ["The sums over the Fermi surface are at 300 K, without spin–orbit coupling. The plasma frequency is Drude's, unscreened. All electrons are taken to have one mean free path λ, which isn't calculated. Correlations that make electrons heavier are left out.", "The remaining notes are on the crystal's structure and ground state.", "Sm is calculated as trivalent, with its 4f electrons held in the core, so their moment and levels are left out. Its PAW file is pslibrary's, regenerated with an added f projector that was set by agreement with VASP."], "caution": "Some of these results are doubtful; see the notes after them.", "values": {"plasma_frequency_eV": 4.05, "rms_fermi_velocity_1e5_m_per_s": 4.66, "resistivity_times_mean_free_path_1e-16_ohm_m2": 15.2, "lowest_plasma_frequency_eV": 3.32, "highest_plasma_frequency_eV": 5.22, "resistivity_times_mean_free_path_along_best_axis_1e-16_ohm_m2": 9.56, "resistivity_times_mean_free_path_along_worst_axis_1e-16_ohm_m2": 21.6}, "structure": {"cell": {"a": 4.986, "c": 16.039}, "sites": [["Sm", "2c", "1/3", "2/3", 0.25], ["Mg", "4f", "1/3", "2/3", 0.0316], ["Cu", "2a", 0, 0, 0], ["Cu", "2b", 0, 0, 0.25], ["Cu", "2d", "1/3", "2/3", 0.75], ["Cu", "12k", 0.1678, 0.3356, 0.623]], "relaxed_in": "r²SCAN", "starting_structure": "a calculated one from the Materials Project"}, "ground_state": {"method": "r²SCAN", "program": "our DFT code", "energy_above_hull_meV_per_atom": 0, "magnetic_order_without_4f_moments": "none"}, "notes_on_the_results": {"notes": ["The plasma frequency is 3.32 eV in the ab plane and 5.22 along c, with a root mean square of 4.05. On their own k-mesh, these sums have 0.42 states per eV and atom at the Fermi level.", "The resistivity times λ is 21.6 × 10⁻¹⁶ Ω m² in the ab plane and 9.56 along c, with a harmonic mean of 15.2.", "A check of the slopes at some points suggests that the interpolation makes the plasma frequency about 3% too low."]}, "run_times": {"this_property": ["Our DFT code, r²SCAN single point with band energies, 71 runs (24 atoms, 192 k-points): from 16 s (bands at 28 k-points) to 2.1 min (bands at 400 k-points) on 16 vCPUs, summing to 91 min.", "BoltzTraP2, band interpolation and Boltzmann transport, 6 runs (24 atoms): from 3 s (12 bands, 28 irreducible k-points) to 55 s (14 bands, 2,349 irreducible k-points) on 4 vCPUs (AMD EPYC), summing to 91 s.", "BoltzTraP2, band interpolation and Boltzmann transport, 2 runs (24 atoms, 14 bands): 5.8 min (6,760 irreducible k-points) and 22 min (13,600 irreducible k-points) on 32 vCPUs.", "Together these used 39 vCPU-hours."]}}